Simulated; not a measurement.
{"formula": "La2NTe", "space_group": "P4/nmm", "property": "optical response and colour of a metal", "method": {"name": "r²SCAN+rVV10", "program": "dft", "known_error": "In our tests on 21 metals, its reflectance near 633 nm missed the measured one by 4 percentage points in the median, but by 19 to 28 in copper, TiN and AuAl₂, and in an earlier test by 38 in VN."}, "notes": ["The spectrum is that of independent particles, without local fields or spin–orbit coupling. The free electrons' damping isn't calculated, but taken as 0.1 eV. The transitions between bands are smeared by 0.1 eV, and their lifetimes, which would smooth peaks and dips, are left out.", "A reflectance is a flat surface's at normal incidence, and the colour is that of its mirror reflection in daylight. They and ε are means over polarisations. The film is free-standing and has that mean ε, and the sunlight is AM1.5G. The sphere is far smaller than the wavelength, and a value for a range is a mean over photon energy. The dip is the lowest clear local minimum from 390 to 750 nm, and its place is only rough.", "r²SCAN+rVV10 misplaces the f levels of La, so the transitions from or to them are unreliable.", "The lowest plasmon is taken as the first energy at which ε₁ rises through zero with an ε₂ under 2, or under 5 if that zero is sharp. The strongest peak of energy loss can lie far higher. Over 8 eV ε₁ often grazes zero, so the plasmon can be many eV wide, and another zero could have counted. Its energy hasn't been tested against measurement."], "values": {"unscreened_plasma_energy_of_free_electrons_eV": 3.63, "least_unscreened_plasma_energy_over_polarisations_eV": 1.49, "polarisation_of_plasmon_and_onset": "across c", "lowest_plasmon_eV": 12.0, "interband_onset_eV": null, "reflectance_percent": {"450 nm": 24, "550 nm": 17, "633 nm": 14, "650 nm": 14}, "permittivity_at_633_nm": {"ε1": 3.3, "ε2": 2.4}, "dip_in_reflectance": {"wavelength_nm": 630, "reflectance_percent": 14}, "interband_ε2": {"0.5 eV": 2.6, "0.75 eV": 1.4, "1 eV": 3.1, "1.25 eV": 5.7, "1.5 eV": 4.1, "2 eV": 2.1, "3 eV": 3.1, "5 eV": 12}, "colour_CIELAB": {"L*": 49, "a*": -1, "b*": -12, "C*": 12}, "sunlight_absorbed_by_an_opaque_piece_percent": 66, "daylight_through_a_10_nm_film_percent": 77, "width_of_hyperbolic_range_eV": 0.54, "absorption_of_a_small_sphere_in_water_um2_per_um3": {"400 to 700 nm": 7.3, "700 to 1350 nm": 18}, "mean_interband_ε2_from_800_to_2500_nm": 3.3}, "structure": {"origin_choice": 2, "cell": {"a": 4.729, "c": 9.417}, "sites": [["La", "2a", 0.75, 0.25, 0], ["La", "2c", 0.25, 0.25, 0.3331], ["N", "2c", 0.25, 0.25, 0.0933], ["Te", "2c", 0.25, 0.25, 0.6986]], "relaxed_in": "r²SCAN+rVV10", "starting_structure": "a guess, made by putting other elements into another crystal's structure, and relaxing or resizing it with learned potentials"}, "ground_state": {"method": "r²SCAN+rVV10", "program": "dft", "energy_above_hull_meV_per_atom": 0, "magnetic_order": "none"}, "notes_on_the_results": {"notes": ["The free electrons' plasma energy is 3.63 eV (4.3 across c and 1.5 along c). The plasmon is given for light polarised across c, where the crystal conducts best. That polarisation's ε₁ first rises through zero at 1.49 eV, but with an ε₂ of 3.3 that is too damped to count as a plasmon. With such a loss a zero counts only if its width is under a fifth of its energy, and this one's width is 0.69 eV. The lowest zero that is sharp, or has little loss, is the plasmon at 12.00 eV.", "Up to 8 eV, the mean ε₂ of the transitions between bands has local peaks of 6.1 at 1.2 eV and 12 at 4.9 eV. For light polarised across c, the ε₂ of the transitions between bands is already over 1 at 0.3 eV, the lowest energy that is looked at, so no onset is given. A clear window, in which it stays under 1 just above the plasmon, is looked for only where the plasmon lies under 5 eV.", "At 633 nm, depending on the polarisation, it reflects 11% across c and 19% along c, a contrast of 8 points.", "Between 0.5 and 5 eV, a small sphere of it in water absorbs with its most prominent peak at 1.23 eV, where its cross-section for each volume is 28 μm² per μm³ and ε is −3.3 + 3.4i for the polarisation that absorbs most. By 5 eV that cross-section has risen further, to 38. The sphere's plasmon needs ε₁ near −3.5 and a small ε₂.", "From 0.59 eV to 1.13 eV the crystal is hyperbolic: ε₁ is negative for one polarisation and positive for another, and in both larger in size than ε₂. The loss matters least at 0.70 eV, where ε is −28 + 6.7i across c and 7.2 + 1.7i along c. Its lower end is set by the positive ε₁, and just beyond it ε is 3.0 + 3.3i along c. Its upper end is set by the positive ε₁, and just beyond it ε is 12 + 13i along c."]}, "run_times": {"this_property": ["r²SCAN+rVV10 single point with independent-particle optics (8 atoms, 294 k-points, 147-point k-mesh for the optics, 152 bands, k·p interpolation between the k-points): 73 s on 4 vCPUs (AMD EPYC)."]}}